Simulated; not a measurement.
{"formula": "Co2CuSi2", "space_group": "P4/mbm", "property": "magnetic ground state among collinear orders", "method": {"name": "r²SCAN", "program": "dft", "known_error": "On metals of V to Ni other than oxides and halides in our tests, it told rightly whether a magnet has a net moment or is an antiferromagnet in 82 of 96, made strong magnets' net moments 14% too large on average, and gave moments to 13 of 22 that have no magnetic order. Its competing phases and elements may have used any of our builds. Put on one zero, their energies agreed within 0.13 meV per atom in nine of ten, but about one magnetic run in fifty ended in another state."}, "notes": ["The moments are spins alone, and a site's is that within a sphere whose radius is about 0.4 of its atom's shortest bond.", "r²SCAN puts the magnetic metals Cr, Fe and Co too low in energy beside many of their compounds, so one that has been made can seem unstable, most of all where that element is among its competing phases.", "Plain r²SCAN's moments in the antiferromagnetic metals that we tested were about right where the measured ones are large, but 1 to 2 μB too high where those are about 2 μB or less. Plain r²SCAN also gives moments, small or large, to many metals that have no magnetic order."], "caution": "Some of these results are doubtful; see the notes after them.", "values": {"magnetic_order": "antiferromagnetic", "kind_of_order_is_decided_in_this_method": false, "net_moment_μB_per_formula_unit": 0.0, "site_moments_μB": {"Co": [0.23, -0.23]}, "list_of_orders": [{"order": "the ground state's order (spins opposed in all of the Co–Co pairs at 3.55 Å)", "energy_meV_per_magnetic_atom": -0.9}, {"order": "no moments", "energy_meV_per_magnetic_atom": 0}]}, "structure": {"cell": {"a": 6.545, "c": 2.574}, "sites": [["Co", "4g", 0.1464, 0.6464, 0], ["Cu", "2b", 0, 0, 0.5], ["Si", "4h", 0.3518, 0.8518, 0.5]], "relaxed_in": "r²SCAN", "starting_structure": "a calculated one from the Alexandria database"}, "ground_state": {"method": "r²SCAN", "program": "dft", "energy_above_hull_meV_per_atom": 91}, "notes_on_the_results": {"notes": ["By their coarse meshes of k-points, the list's energies can be several meV off.", "The magnetic order is undecided, since the lowest states are too close to rank with confidence. The values are for one of them. Spins are parallel out to 2.71 Å, and opposed in all of the Co–Co pairs at 3.54 Å and in none at 3.74 Å. The spins form (100) layers 1.4 to 1.9 Å apart, two up and two down. DFT often gives a metal weak moments that the real one lacks, so this one's may not be real.", "This is the lowest state found from 12 collinear starts. The list's distances and energies, per Co, are from rougher runs with fewer k-points, on the structure relaxed from parallel spins. With the two compared states relaxed and with the full k-points, this state lies 1.2 meV per Co below the state without moments."]}}